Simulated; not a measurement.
{"material": "amorphous As₃₉Te₃₃Se₂₈", "family": "selector and phase-change alloys", "design": {"base": "Se", "second": "Te", "second_percent": 33, "third": "As", "third_percent": 39, "fourth": null, "fourth_percent": 0}, "nominal_atomic_percent": {"As": 39.0, "Se": 28.0, "Te": 33.0}, "method": "One cell of this glass, which learned potentials quenched from the melt and DFT then relaxed. One cell's values scatter about the glass's. The melts were cooled under a load, which was chosen to bring six trial glasses near their measured densities. So fast a quench leaves more disorder than a real glass has, and the composition may really crystallise or unmix. VASP then calculated the cells in r²SCAN+rVV10 at one k-point, without spin. A cell counts as relaxed if no force is over 0.15 eV/Å. A learned potential proposes how the ions follow a strain or a field, and directions in which it slides are pinned. That can leave one cell's modulus a fifth too high. The moduli are Voigt's averages, an upper bound. Neighbours are counted within 0.4 Å of the sum of their covalent radii but not across four-membered rings, and their means are over the atoms. The mean bond length averages each kind of bond's median. The formation energy is from the elements' crystals and molecules, whose runs had their own cutoff and k-meshes, with no correction. The electrons' responses are plain r²SCAN's. The spectrum is of independent electrons on a finer mesh, with the empty bands raised by HSE06's shift. Tauc's line is fitted where α is 100,000 to 400,000 per cm. The index is at 1550 nm, from that spectrum alone. The index leaves out the defects' absorption, below the Tauc gap or under 0.25 eV in r²SCAN. A nearly gapless cell's index can be a fifth from the others'.", "check_against_measurements": {"summary": "Against measurements on chalcogenide films and glasses, this method's mean error, and its root-mean-square error in a change, were: density 3% low and 4% (32 cases, and 1 with no value); Young's modulus 14% low and 20% (32 cases); index 7% high and 11% (18 cases); dielectric constant κ 4% high and 24% (8 cases, and 2 with no value); Tauc gap 22% low and 29% (27 cases). Over amorphous materials of all sorts, they were 1% high and 2% for 50 bond lengths, and 1% high and 13% for 53 coordination numbers. Between like materials the Tauc gap did no better than predicting no change. There were too few cases to judge dielectric constant κ. No formation energy or thermal conductivity was compared.", "properties": {"density": {"bar": "met", "least_change_taken_as_resolved": "10%"}, "Young's modulus": {"bar": "missed, with an error in a change of 20%, against a bar of 13% and 44% for predicting no change", "least_change_taken_as_resolved": "22%"}, "refractive index": {"bar": "missed, with an error in a change of 11%, against a bar of 3.5% and 22% for predicting no change", "least_change_taken_as_resolved": "13%"}, "mean bond length": {"bar": "missed, with an error in a change of 2.7% among films, against a bar of 2% and 22% for predicting no change", "least_change_taken_as_resolved": "4%"}, "mean coordination number": {"bar": "missed, with an error in a change of 13% (15% among films), against a bar of 10% and 69% for predicting no change", "least_change_taken_as_resolved": "17%"}}, "failed": {"Tauc gap, between like materials": "an error in a change of 29%, against a bar of 9% and 24% for predicting no change"}}, "atoms_in_the_cell": {"As": 40, "Se": 29, "Te": 34}, "density_g_per_cm3": 4.935, "youngs_modulus_gpa": 17.339, "mean_coordination": 2.408, "mean_bond_length_angstrom": 2.553, "formation_energy_ev_per_atom": 0.045, "refractive_index": 3.532, "tauc_gap_ev": 1.044, "bulk_modulus_gpa": 13.663, "shear_modulus_gpa": 6.728, "hse06_gap_between_levels_at_gamma_ev": 0.406, "failures": ["It gave no response to a field. Its gap in r²SCAN is under 0.25 eV, which is too narrow for a finite field."], "structure_from_the_learned_potential": {"cubic_cell_side_angstrom": 14.701, "positions_angstrom": {"As": [[13.41, 9.665, 3.619], [1.331, 11.069, 1.125], [11.509, 2.311, 5.012], [11.208, 12.879, 9.19], [6.276, 6.763, 0.07], [10.923, 10.972, 6.092], [4.476, 7.238, 5.537], [12.675, 2.298, 0.574], [1.263, 7.975, 11.52], [8.553, 5.899, 0.134], [2.78, 12.994, 13.188], [1.17, 7.35, 5.979], [1.588, 4.474, 10.22], [9.532, 1.673, 7.882], [1.769, 1.376, 0.506], [0.014, 14.116, 2.463], [6.5, 10.036, 13.414], [5.002, 0.766, 6.968], [7.396, 10.735, 6.746], [6.431, 14.623, 3.46], [5.609, 5.634, 12.658], [0.002, 2.527, 13.86], [4.464, 8.578, 1.838], [1.272, 12.411, 9.959], [13.073, 10.642, 11.677], [4.752, 2.323, 11.602], [11.557, 0.749, 13.652], [9.569, 11.14, 9.981], [14.439, 0.399, 12.589], [1.249, 7.961, 3.555], [1.924, 1.642, 8.474], [6.367, 10.086, 2.59], [12.714, 5.697, 6.593], [5.387, 2.454, 1.222], [6.808, 6.425, 5.624], [12.424, 5.447, 3.132], [5.975, 13.12, 1.495], [8.416, 5.342, 2.553], [9.068, 5.164, 7.662], [9.559, 14.408, 1.316]], "Se": [[8.931, 12.352, 5.845], [6.529, 3.43, 12.889], [0.9, 1.643, 2.751], [11.614, 13.525, 0.421], [2.08, 0.307, 11.954], [11.081, 9.497, 10.852], [12.791, 7.651, 2.257], [3.146, 11.474, 11.338], [11.687, 2.677, 7.403], [0.727, 3.715, 8.053], [13.655, 10.865, 1.544], [8.256, 12.392, 1.165], [13.584, 7.975, 6.456], [11.233, 10.737, 3.727], [1.196, 6.694, 9.452], [2.97, 9.656, 3.43], [10.905, 5.827, 4.971], [0.558, 12.304, 13.856], [8.406, 3.403, 9.146], [9.145, 0.958, 13.947], [2.085, 12.905, 2.538], [3.245, 3.265, 0.363], [5.892, 9.881, 4.962], [7.106, 6.527, 8.03], [2.748, 1.329, 6.256], [2.424, 12.625, 7.888], [4.487, 1.282, 3.144], [6.341, 0.957, 10.453], [12.347, 12.947, 11.295]], "Te": [[2.033, 9.725, 6.859], [3.384, 4.863, 6.082], [5.826, 0.317, 14.373], [3.958, 9.85, 14.219], [4.211, 4.05, 9.635], [6.354, 12.277, 12.017], [7.799, 6.579, 11.52], [4.538, 14.052, 9.151], [11.645, 4.561, 14.445], [12.174, 4.754, 10.202], [14.474, 10.27, 9.433], [5.342, 13.296, 5.48], [9.537, 8.337, 0.438], [0.437, 6.798, 0.243], [9.109, 12.319, 12.307], [14.169, 13.625, 4.98], [8.883, 2.076, 4.901], [2.355, 6.065, 13.054], [13.477, 1.642, 10.479], [14.452, 0.056, 8.462], [11.546, 14.366, 4.725], [9.35, 8.934, 6.821], [10.417, 3.775, 12.086], [4.341, 8.568, 7.818], [10.65, 6.77, 9.089], [5.762, 5.503, 2.393], [8.856, 2.773, 2.195], [13.577, 7.641, 12.511], [2.193, 5.812, 2.443], [5.929, 3.942, 5.386], [14.356, 4.623, 4.771], [8.486, 8.611, 2.952], [9.518, 0.031, 9.98], [6.527, 8.969, 11.022]]}}, "structure_relaxed_by_dft": {"cubic_cell_side_angstrom": 14.796, "positions_angstrom": {"As": [[13.508, 9.722, 3.615], [1.429, 11.116, 1.102], [11.525, 2.257, 4.963], [11.266, 12.834, 9.28], [6.273, 6.851, 0.031], [10.885, 11.103, 6.009], [4.53, 7.312, 5.622], [12.759, 2.341, 0.547], [1.34, 7.995, 11.628], [8.552, 5.916, 0.171], [2.792, 13.116, 13.251], [1.203, 7.38, 6.074], [1.634, 4.452, 10.343], [9.611, 1.548, 7.864], [1.722, 1.428, 0.44], [0.09, 14.155, 2.443], [6.542, 10.176, 13.576], [5.099, 0.762, 7.124], [7.347, 10.93, 6.617], [6.405, 0.004, 3.523], [5.747, 5.705, 12.683], [14.753, 2.618, 13.873], [4.498, 8.679, 1.771], [1.293, 12.452, 10.05], [13.154, 10.729, 11.793], [4.777, 2.295, 11.785], [11.613, 0.779, 13.703], [9.624, 11.156, 10.147], [14.493, 0.434, 12.664], [1.248, 7.883, 3.604], [1.895, 1.629, 8.552], [6.431, 10.173, 2.567], [12.801, 5.728, 6.552], [5.369, 2.484, 1.232], [6.86, 6.453, 5.773], [12.542, 5.566, 3.019], [5.956, 13.234, 1.593], [8.35, 5.307, 2.589], [9.093, 5.077, 7.697], [9.57, 14.548, 1.299]], "Se": [[8.909, 12.486, 5.651], [6.543, 3.471, 13.073], [0.857, 1.638, 2.688], [11.621, 13.648, 0.409], [2.015, 0.317, 11.988], [11.164, 9.531, 11.009], [12.939, 7.79, 2.139], [3.24, 11.629, 11.387], [11.745, 2.595, 7.35], [0.742, 3.742, 8.163], [13.834, 11.069, 1.642], [8.247, 12.522, 1.22], [13.717, 7.972, 6.581], [11.287, 10.706, 3.659], [1.287, 6.7, 9.591], [2.912, 9.622, 3.381], [11.042, 5.934, 4.872], [0.617, 12.288, 13.885], [8.536, 3.289, 9.189], [9.206, 1.023, 14.01], [2.212, 12.993, 2.447], [3.222, 3.291, 0.317], [5.785, 10.031, 4.901], [7.091, 6.354, 8.158], [2.896, 1.463, 6.366], [2.468, 12.614, 7.978], [4.449, 1.358, 3.186], [6.36, 0.924, 10.622], [12.456, 12.997, 11.381]], "Te": [[2.016, 9.816, 6.903], [3.451, 4.926, 6.273], [5.835, 0.315, 14.546], [3.962, 10.022, 14.305], [4.242, 4.003, 9.802], [6.449, 12.446, 12.201], [8.018, 6.69, 11.723], [4.564, 14.138, 9.276], [11.637, 4.563, 14.551], [12.262, 4.713, 10.222], [14.617, 10.257, 9.588], [5.311, 13.429, 5.532], [9.592, 8.308, 0.572], [0.669, 7.039, 0.272], [9.203, 12.445, 12.436], [14.312, 13.843, 4.992], [8.886, 2.106, 4.914], [2.503, 6.103, 13.193], [13.492, 1.572, 10.513], [14.529, 0.03, 8.496], [11.652, 14.417, 4.634], [9.294, 9.126, 6.8], [10.502, 3.78, 12.132], [4.329, 8.638, 7.876], [10.717, 6.704, 9.086], [5.719, 5.607, 2.39], [8.789, 2.762, 2.194], [13.789, 7.629, 12.746], [2.239, 5.717, 2.506], [5.881, 4.02, 5.24], [14.501, 4.8, 4.666], [8.475, 8.625, 3.033], [9.589, 14.72, 10.001], [6.696, 9.044, 11.201]]}}, "run_times": ["melt and quench on a learned NEP in LAMMPS, and an anneal on PET-MAD-S 1.6, 6 runs (97 to 103 atoms): 663 to 1,206 s each on 4 vCPUs (AMD EPYC, Intel Xeon).", "r²SCAN+rVV10 relaxation in VASP, 6 runs (97 to 103 atoms): 473 to 1,652 s each on 16 vCPUs (AMD EPYC, Intel Xeon).", "r²SCAN response to a field in VASP (97 atoms): 2,195 s on 16 vCPUs (AMD EPYC).", "r²SCAN+rVV10 force constants in VASP (97 atoms): 435 s on 16 vCPUs (AMD EPYC).", "r²SCAN+rVV10 elastic constants in VASP, 6 runs (97 to 103 atoms): 572 to 1,318 s each on 16 vCPUs (AMD EPYC, Intel Xeon).", "HSE06 levels in VASP, 4 runs (97 to 103 atoms): 154 to 352 s each on 16 vCPUs (AMD EPYC, Intel Xeon).", "r²SCAN optical spectrum in VASP, 4 runs (97 to 103 atoms): 386 to 902 s each on 16 vCPUs (AMD EPYC, Intel Xeon).", "r²SCAN response to a field in VASP, with no result, 3 runs: 59 to 126 s each on 16 vCPUs (AMD EPYC, Intel Xeon)."]}